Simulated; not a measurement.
{"formula": "CaSnSe2F", "space_group": "P4/nmm", "property": "Mössbauer parameters", "of": {"nucleus": "119Sn"}, "method": {"name": "r²SCAN+rVV10", "program": "dft", "known_error": "In our tests its isomer shifts missed 27 measured ones by 0.12 mm/s on average, and its splittings were typically a quarter off, and too large for tin(II)."}, "notes": ["The parameters are for atoms at rest. Velocities are for the γ ray of 23.87 keV. The splitting has the sign of eQVzz, for the excited level's tabulated quadrupole moment Q of −132 mb (Stone, IAEA, INDC(NDS)-0833, 2021).", "The isomer shift is against CaSnO₃ or SnO₂, from the density at the nucleus by a straight line that is fitted to the measured shifts of 27 sites. How well it ranks similar crystals hasn't been tested.", "Spin–orbit coupling is left out, which can move the gradients at and beside Sn. In our tests it moved some heavy elements' by next to nothing, and Bi's in Bi₂Se₃ by over half."], "values": {"sites": {"Sn": {"isomer_shift_mm_per_s": 2.48, "quadrupole_splitting_mm_per_s": 1.13, "Vzz_1e21_V_per_m2": -13.6, "asymmetry": 0, "Vzz_axis": "along c (towards a neighbouring Se)"}}}, "structure": {"origin_choice": 2, "cell": {"a": 3.875, "c": 14.801}, "sites": [["Ca", "2c", 0.25, 0.25, 0.0891], ["Sn", "2c", 0.25, 0.25, 0.6499], ["Se", "2c", 0.25, 0.25, 0.3962], ["Se", "2c", 0.25, 0.25, 0.8206], ["F", "2a", 0.75, 0.25, 0]], "relaxed_in": "r²SCAN+rVV10", "starting_structure": "a calculated one from the Alexandria database"}, "ground_state": {"method": "r²SCAN+rVV10", "program": "dft", "energy_above_hull_meV_per_atom": 37, "magnetic_order": "none"}, "notes_on_the_results": {"notes": ["By Löwdin's projections, Sn's valence shell holds 1.54 s and 1.95 p electrons, of which the p orbital along the axis of Vzz holds 0.70 electrons, and the two across it 0.63 each on average. These counts move charge from anions to cations, so they compare only between sites with like neighbours, and to about 0.03 electron. In our tests an imbalance of under 0.2 electron followed the gradient poorly. In a few test crystals an s electron was worth about +3.6 mm/s of shift, and a p electron −0.4."]}, "run_times": {"this_property": ["r²SCAN+rVV10 single point with electric field gradients, 2 runs (10 atoms): 11 s (864 k-points) and 16 s (1,800 k-points) on 16 vCPUs (AMD EPYC).", "r²SCAN+rVV10 single point (10 atoms, 392 k-points): 31 s on 4 vCPUs (AMD EPYC).", "Together these used 9.3 vCPU-minutes."]}}